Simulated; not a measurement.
{"formula": "GaRuO4", "space_group": "P2_1/c", "property": "band gap and magnetic moments under pressure", "method": {"name": "r²SCAN, from cells of slightly less and more volume with the shape and atoms relaxed, at 0 K", "program": "dft", "known_error": "In our tests of r²SCAN on nine mostly stiff crystals without moments, the gap's dE/d ln V was on average 1.0 eV from the measured one and its dE/dP 7 meV per GPa, though a soft crystal's error per GPa can be many times that, and those tests say nothing of a magnet's slopes."}, "notes": ["The remaining notes are on the crystal's structure and ground state.", "r²SCAN can choose the wrong magnetic order, or give one to a crystal that really has none."], "caution": "The crystal's structure or ground state is in some doubt; see the notes after the results.", "values": {"gap_slope_with_pressure_meV_per_GPa": -5.8, "gap_slope_with_log_volume_eV": 1.3, "least_direct_gap_slope_with_log_volume_eV": 1.51, "log_moment_slope_with_log_volume": 0.63, "hydrostatic_bulk_modulus_GPa": 222}, "structure": {"cell": {"a": 5.458, "b": 4.538, "c": 5.451, "beta": 113.33}, "sites": [["Ga", "2a", 0, 0, 0], ["Ru", "2d", 0.5, 0, 0.5], ["O", "4e", 0.1586, 0.193, 0.3537], ["O", "4e", 0.3502, 0.7015, 0.6594]], "relaxed_in": "r²SCAN", "starting_structure": "a calculated one from the Alexandria database"}, "ground_state": {"method": "r²SCAN", "program": "dft", "energy_above_hull_meV_per_atom": 5, "band_gap_eV": 0.47, "magnetic_order": "antiferromagnetic"}, "notes_on_the_results": {"notes": ["With 2% less and more volume (steps of 0.02 in ln V), and the shape and atoms relaxed, in the same magnetic order, the pressure changes by +4.66 and −4.22 GPa, which is a bulk modulus of 222 GPa. Each 1% of volume changes a by 0.32%, b by 0.47% and c by 0.26%, and the angles too.", "The r²SCAN gap changes by −26 meV when squeezed and by +26 meV when stretched, so dE/d ln V is 1.30 eV and dE/dP is −5.8 meV per GPa.", "The least direct gap changes by −30 meV when squeezed and by +30 meV when stretched, so its dE/d ln V is 1.51 eV and its dE/dP is −6.8 meV per GPa.", "The integral of the spin density's size, which is 0.42 μB per atom, changes by −1.24% when squeezed and by +1.28% when stretched, so d ln m/d ln V is 0.63.", "The remaining notes are on the crystal's structure and ground state.", "Without a U, the gap in r²SCAN of a compound with moments on an open d shell can be several times too narrow.", "The ground state leaves out spin–orbit coupling, which is strong on Ru, and can change or remove the moments, and with them the order and any gap."]}, "run_times": {"this_property": ["r²SCAN relaxation in a fixed cell, 9 runs (24 atoms, 168 k-points, spin-polarised): from 34 s (1 step) to 2.5 min (5 steps) on 16 vCPUs, summing to 13 min.", "r²SCAN single point with band energies, 3 runs (24 atoms, 168 k-points, spin-polarised): from 27 s (bands at 46 k-points) to 37 s (bands at 90 k-points) on 16 vCPUs (AMD EPYC), summing to 91 s.", "Together these used 4.0 vCPU-hours."]}}